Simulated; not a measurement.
{"fragment": "CpH", "formula": "C5H6", "abbreviations": {"CpH": "cyclopentadiene, C5H6"}, "face": "Rh(111)", "about": "Part of a network of reactions for the thermal atomic layer deposition of Rh on itself. The slab was cut from the crystal at rev-vdW-DF2's lattice (a = 3.811 Å), and is 6.6 Å thick, with its lowest 50% of atoms held. In rev-vdW-DF2's tests of this slab with Cl, CO and an adatom, a finer k-mesh than the energies' moved an energy of adsorption by up to 0.01 eV (0.6%), a wider cell (where the site was the same) by 0.04 eV (2.1%), and more held layers by 0.06 eV (3.0%), where the percentages are of those energies' mean size. The clean slab has no moment in rev-vdW-DF2, but r²SCAN+rVV10 has a magnetic state that is 3 meV an atom lower, which isn't used.", "method": "Plane-wave PAW DFT. rev-vdW-DF2 made the structures and vibrations, from starts that learned potentials proposed, and r²SCAN+rVV10, optB88-vdW and RPBE are single points on those structures. optB88-vdW is close kin to rev-vdW-DF2, so their agreement shows little, and RPBE has no dispersion, so it binds large fragments too weakly. A star marks what is adsorbed. Each fragment is alone in its cell on a clean face, where a film that grows is crowded and rough. Energies are electronic, with no zero-point energy unless they say so. The slab is Rh64, with its lowest 32 atoms held, in a cell of 1.01 nm² by 22.5 Å, with a dipole correction. Its k-mesh is 2×2 shifted for structures and 3×3 shifted for energies, which are extrapolated from a Gaussian smearing of 0.2 eV. Each energy had a search for lower electronic states. rev-vdW-DF2's also tested for a magnet, and the other methods have spin only where it found one. Free molecules and solids were relaxed in rev-vdW-DF2 too, in cells and meshes of their own, and each method has one cutoff for them and the slab. Atoms count as bonded within 1.22 times the sum of their covalent radii plus 0.1 Å, and hollows of different stacking aren't told apart. Wavenumbers are with the slab held still, so by the reduced mass the stretch of a bond to one of its atoms is too low, by up to about half where that atom is much the lighter.", "search": "The learned potential PET-MAD relaxed 112 starts, which were made by docking it at random sites. It then tried 96 changes to the lowest. Another learned potential relaxed 144 more starts. DFT relaxed 4 of the proposed structures.", "known_errors": ["Against 9 binding energies of H, O and small molecules on Ru, Rh and Ir, derived from measurements, the mean absolute error was 0.33 eV (29% of the mean size) in rev-vdW-DF2, 0.49 (43%) in r²SCAN+rVV10, 0.33 (29%) in optB88-vdW and 0.29 (25%) in RPBE. In rev-vdW-DF2, all of them were too strong. RPBE's error is mostly that of NH₃ and two alkanes, which it binds too weakly or not at all. In rev-vdW-DF2, 7 differences between them of over 0.2 eV (0.61 on average) were 25% off, and 100% had the right sign. So rev-vdW-DF2 missed our pass mark (0.2 eV and 25%, with differences under 50% off and 85% right in sign). Trends between faces are barely tested. No measured case had a halogen, a precursor or a large ligand, or was on Mo or a compound.", "A random 75 early fragments were searched again, about three times as hard and from another seed. In rev-vdW-DF2 that found a state over 0.1 eV lower (3% of a mean formation energy) in 6 of them, by at most 0.8 eV. The larger ones among them had had about 50 to 65 starts on PET-MAD, where later ones have 112."], "first_starts_that_became_something_else_on_PET-MAD": {"cyclo[CCHCH2CHCH]* + H*": 1}, "adsorption_energy_eV": {"reaction": "CpH(g) → CpH*", "rev-vdW-DF2": -2.29, "r²SCAN+rVV10": -2.66, "optB88-vdW": -2.19, "RPBE": -0.8, "range": "1.86 eV, 94% of their mean size (0.47 eV without RPBE)", "signs": "agree"}, "formation_energy_eV": {"reaction": "5 CH4(g) → CpH* + 7 H2(g)", "rev-vdW-DF2": 3.71, "r²SCAN+rVV10": 4.1, "optB88-vdW": 3.78, "RPBE": 5.7, "range": "1.99 eV, 46% of their mean size (0.39 eV without RPBE)", "signs": "agree"}, "desorption": {"about": "Whole, by detailed balance with an ideal gas, assuming that every collision sticks with no barrier, on 15 sites a nm². It may react sooner. The adsorbate's atoms vibrate harmonically on a rigid slab, with imaginary modes and those under 50 cm⁻¹ raised to that, which understates the entropy of what is loosely bound.", "°C": [200, 300, 400], "rev-vdW-DF2_zero_point_change_on_adsorbing_eV": 0.0, "free_energy_of_adsorption_at_10_Pa_eV": {"rev-vdW-DF2": [-0.94, -0.66, -0.38], "r²SCAN+rVV10": [-1.31, -1.03, -0.75], "optB88-vdW": [-0.84, -0.56, -0.28], "RPBE": [0.55, 0.83, 1.11]}, "log10_rate_constant_per_s": {"rev-vdW-DF2": [-6.0, -1.8, 1.1], "r²SCAN+rVV10": [-9.9, -5.1, -1.7], "optB88-vdW": [-4.9, -1.0, 1.8], "RPBE": [9.9, 11.3, 12.2], "range": [19.8, 16.4, 13.9], "range_without_RPBE": [5.0, 4.1, 3.5]}}, "in_rev-vdW-DF2": {"bonded": "C to 1 Rh (×4)", "bonds_to_the_slab_Å": {"C1–Rh(s)": [2.26], "C3–Rh(s)": [2.14], "C5–Rh(s)": [2.12], "C10–Rh(s)": [2.14]}, "own_bonds_Å": {"C1–C3": 1.47, "C3–C5": 1.49, "C5–C7": 1.53, "C1–C10": 1.43, "C7–C10": 1.51}, "bader_charge_e": -0.11, "bader_charges_e": {"C1": -0.1, "C3": -0.09, "C5": -0.09, "C7": 0.03, "C10": -0.08}, "work_function_eV": {"clean": 5.43, "with_it": 4.55}, "d_band_centre_of_the_bonded_atoms_when_clean_eV": -1.77, "largest_move_of_a_slab_atom_Å": 0.17, "wavenumbers_cm-1": "94 120 122 256 314 387 454 564 699 721 774 805 865 873 900 917 947 961 999 1032 1075 1187 1219 1251 1306 1335 1399 2794 2836 2999 3018 3028 3071", "poses_and_their_eV_above_it_on_the_structures_mesh": [["C to 1 Rh (×4)", 0.0], ["C to 1 Rh (×4); H to 1 Rh", 0.04]], "structure_Å": "C1 0.00 0.00 2.12; H2 0.99 0.41 2.37; C3 -0.26 -1.44 2.08; H4 0.40 -2.14 2.61; C5 -1.74 -1.60 2.14; H6 -2.12 -2.52 2.62; C7 -2.30 -0.27 2.66; H8 -2.40 -0.31 3.77; H9 -3.32 -0.02 2.28; C10 -1.23 0.72 2.27; H11 -1.25 1.74 2.65; Rh(s) -0.89 0.66 0.16; Rh(s) 0.44 -1.76 0.09; Rh(s) -2.25 -1.76 0.09"}, "run_times": ["a search for a fragment's poses with the learned potential PET-MAD (75 atoms): 363 s on 16 vCPUs (AMD EPYC).", "relaxations with a learned potential, and not DFT (75 atoms): 22 s on one shared H100.", "rev-vdW-DF2 relaxation of a slab, 5 runs (64 to 75 atoms): 27 to 106 s each on 16 vCPUs (AMD EPYC).", "rev-vdW-DF2 single point on a slab, with a search for lower electronic states, 3 runs (64 to 75 atoms): 21 to 327 s each on 16 vCPUs (AMD EPYC).", "r²SCAN+rVV10 single point on a slab, with a search for lower electronic states, 2 runs (64 to 75 atoms): 103 to 122 s each on 16 vCPUs (AMD EPYC).", "optB88-vdW single point on a slab, with a search for lower electronic states, 2 runs (64 to 75 atoms): 43 to 73 s each on 16 vCPUs (AMD EPYC).", "RPBE single point on a slab, with a search for lower electronic states, 2 runs (64 to 75 atoms): 26 to 52 s each on 16 vCPUs (AMD EPYC).", "rev-vdW-DF2 force constants of an adsorbate by finite differences in the DFT code, 2 runs (75 atoms): 494 to 599 s each on 16 vCPUs (AMD EPYC)."]}